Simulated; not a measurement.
{"formula": "Zr2MnNi2", "space_group": "Immm", "property": "orbital make-up of the electronic states", "method": {"name": "r²SCAN, with Löwdin's projections of the states", "program": "our DFT code", "known_error": "In our tests on 61 crystals, our DFT code and VASP agreed within 0.05 eV on a centre and 1 point on a share nine times in ten, but another choice of orbitals often changes a share by 10 to 60% of itself, and typically moves a centre by 0.1 eV, or by 0.3 for an early metal's d and 0.7 for a metal's p."}, "notes": ["Our DFT code projects the states on free atoms' orbitals, made orthogonal by Löwdin's method, and our own script averages over energy, so counts and shares are approximate.", "A shell's centre is the mean energy of the middle 80% of its filled states, over all its element's atoms, and its marks are the means around their 10% and 90% points. Its count includes its share of the bonds, so a formally empty shell has one too.", "Energies are from the Fermi level, and states are counted down to −12 eV, or −17 for Zr 4d. A shell may have gaps between its marks, so its centre is a mean and needn't be a level. Weight in a distant band can pull a mark far out, and the centre too.", "Densities of states are of both spins, and are converged to about 5%, except beside narrow peaks and in dips. Those at the Fermi level are averaged over about 0.1 eV, so beside a steep edge they take in its tail.", "The rest of the states lies in shells that aren't named, such as most elements' outer s, or in no orbital, as between the atoms. Most metals' empty p shells aren't projected on, so their neighbours' counts and shares take in part of that weight.", "The remaining notes are on the crystal's structure and ground state.", "r²SCAN can give a metal moments that are too large, or that the real one lacks, and can choose the wrong order."], "structure": {"cell": {"a": 4.049, "b": 5.155, "c": 7.732}, "sites": [["Zr", "4i", 0, 0, 0.2962], ["Mn", "2b", 0, 0.5, 0.5], ["Ni", "4g", 0, 0.2664, 0]], "relaxed_in": "r²SCAN", "starting_structure": "a calculated one from the Alexandria database"}, "values": {"filled_shells": {"Zr 4d": {"electrons_per_atom": 3.2, "centre_eV": -2.13, "lower_mark_eV": -4.2, "upper_mark_eV": -0.3}, "Mn 3d": {"electrons_per_atom": 5.6, "centre_eV": -2.77, "lower_mark_eV": -4.1, "upper_mark_eV": -1.0}, "Ni 3d": {"electrons_per_atom": 8.8, "centre_eV": -2.5, "lower_mark_eV": -3.7, "upper_mark_eV": -1.4}}, "states_at_the_fermi_level_per_eV_per_atom": 0.87, "mean_states_per_eV_per_atom_in_ranges_from_the_fermi_level": {"−1.5 to 0 eV": 0.83, "−0.3 to 0 eV": 0.8, "0 to 0.3 eV": 0.89, "0 to 1.5 eV": 0.97}, "shares_at_the_fermi_level_percent": {"Zr 4d": 51, "Ni 3d": 21, "Mn 3d": 10, "the rest": 18}, "states_at_the_fermi_level_per_eV_per_atom_of_its_element": {"Zr 4d": 1.11, "Mn 3d": 0.45, "Ni 3d": 0.45}}, "ground_state": {"method": "r²SCAN", "program": "our DFT code", "energy_above_hull_meV_per_atom": 32, "magnetic_order": "antiferromagnetic"}, "notes_on_the_results": {"notes": ["Within 1.5 eV of the Fermi level the density of states, per eV and atom and averaged over about 0.1 eV, is highest (1.26) at +0.95 eV. Within 1.5 eV of the Fermi level it is lowest (0.66) at −1.15 eV."]}, "run_times": {"this_property": ["Our DFT code, r²SCAN single point with density of states (10 atoms, 315 k-points, 1,872-point k-mesh for the density of states, spin-polarised): 56 s on 16 vCPUs (Intel Xeon)."]}}